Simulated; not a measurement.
{"formula": "Sr2RhO5", "space_group": "Pnma", "property": "magnetic ground state among collinear orders", "method": {"name": "r²SCAN", "program": "dft", "known_error": "On insulators without a U in our tests, it told rightly whether a magnet has a net moment or is an antiferromagnet in 124 of 135, missed measured ordered moments by 0.4 μB on average, and gave an order to 9 of 22 that really have none. Its competing phases and elements may have used any of our builds. Put on one zero, their energies agreed within 0.13 meV per atom in nine of ten, but about one magnetic run in fifty ended in another state."}, "notes": ["The moments are spins alone, and a site's is that within a sphere whose radius is about 0.4 of its atom's shortest bond. That holds only a third to three quarters of a 4d or 5d ion's spin.", "A label such as O1 counts that element's sites, in the structure's order."], "caution": "Some of these results are doubtful; see the notes after them.", "values": {"magnetic_order": "antiferromagnetic", "kind_of_order_is_decided_in_this_method": true, "net_moment_μB_per_formula_unit": 0.0, "site_moments_μB": {"Rh": [1.15, -1.15], "O1": [0.13, -0.13, 0.0], "O2": [0.22, -0.22], "O3": [0.27, -0.27], "O4": [0.29, -0.29]}, "list_of_orders": [{"order": "the ground state's order (spins opposed in half of the Rh–Rh pairs at 4.03 Å, none at 5.42 Å, half at 5.45 Å and all at 5.48 Å)", "energy_meV_per_magnetic_atom": -13.7}, {"order": "spins opposed in half of the Rh–Rh pairs at 4.03 Å, half at 5.42 Å, half at 5.45 Å and all at 5.48 Å", "energy_meV_per_magnetic_atom": -11.2}, {"order": "spins opposed in half of the Rh–Rh pairs at 4.03 Å, all at 5.42 Å, half at 5.45 Å and all at 5.48 Å", "energy_meV_per_magnetic_atom": -6.5}, {"order": "spins opposed in none of the Rh–Rh pairs at 4.03 Å, half at 5.42 Å, all at 5.45 Å and none at 5.48 Å", "energy_meV_per_magnetic_atom": -6.5}, {"order": "parallel spins", "energy_meV_per_magnetic_atom": 0}, {"order": "spins opposed in all of the Rh–Rh pairs at 4.03 Å, none at 5.42 Å, all at 5.45 Å and none at 5.48 Å", "energy_meV_per_magnetic_atom": 4.3}]}, "structure": {"cell": {"a": 7.105, "b": 5.478, "c": 10.947}, "sites": [["Sr", "4c", 0.0249, 0.25, 0.208], ["Sr", "4c", 0.3215, 0.25, 0.9181], ["Rh", "4c", 0.316, 0.25, 0.5635], ["O", "4a", 0, 0, 0], ["O", "4c", 0.2127, 0.25, 0.3982], ["O", "4c", 0.4599, 0.25, 0.7065], ["O", "8d", 0.1606, 0.5002, 0.6151]], "relaxed_in": "r²SCAN", "starting_structure": "a calculated one from the Alexandria database"}, "ground_state": {"method": "r²SCAN", "program": "dft", "energy_above_hull_meV_per_atom": 8}, "notes_on_the_results": {"notes": ["By their coarse meshes of k-points, the list's energies can be several meV off.", "Spins are opposed in half of the Rh–Rh pairs at 4.03 Å and in none at 5.41 Å. The spins form (010) layers 2.7 Å apart, two up and two down. The pairs that O bridges at over 140° are Rh–O–Rh at 4.03 Å (180°), half opposed.", "This is the lowest state found from 11 collinear starts. The list's distances and energies, per Rh, are from rougher runs with fewer k-points, on the structure relaxed from parallel spins. With the two compared states relaxed and with the full k-points, this state lies 14.5 meV per Rh below parallel spins. The list leaves out further states, from +6.3 up.", "Without a U, the gap in r²SCAN of a compound with moments on an open d shell can be several times too narrow.", "The ground state leaves out spin–orbit coupling, which is strong on Rh, and can change or remove the moments, and with them the order and any gap."]}}